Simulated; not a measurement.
{"formula": "Ca3PtSn3Ge2", "space_group": "P-62m", "property": "relaxed structure and formation energy", "method": {"name": "r²SCAN", "program": "dft", "known_error": "On alloys and other crystals with few anions or none in our tests, it missed measured formation enthalpies by 0.05 eV per atom and volumes by 1.5% on average. Its competing phases and elements may have used any of our builds. Put on one zero, their energies agreed within 0.13 meV per atom in nine of ten, but about one magnetic run in fifty ended in another state."}, "notes": ["A learned potential took the relaxation's first steps, and DFT finished it. No distortion of lower symmetry was looked for, except any that an order of spins or orbitals brings, so the crystal may be unstable against one.", "The values with spin–orbit coupling rest on a further run, with no atom moved. All the others leave it out.", "The hull is built from a list of measured and predicted phases of these elements, in the same method. Most of those were relaxed by a learned potential and then loosely by DFT, which in a few left the potential's cell as it was.", "In our tests the cohesive energies of 22 transition metals missed by 0.4 eV per atom on average, and a compound carries its elements' errors in proportion.", "The states at the Fermi level are averaged over about 0.1 eV.", "The formation energy is relative to fcc Ca, fcc Pt, grey Sn and diamond Ge.", "Our list of phases has no other structure of this formula, so none was compared.", "r²SCAN puts grey tin, the reference for Sn, about 0.1 eV per atom too far below white tin, the metal (against the real difference in Mehl et al., arXiv:2010.07168). So a metal's formation energy can be about 0.1 eV too high for each Sn atom, as our fit to measured intermetallics also finds, with a wide scatter. That changes its energy above the hull only where elemental Sn is a competing phase."], "structure": {"cell": {"a": 7.512, "c": 4.373}, "sites": [["Ca", "3f", 0.4093, 0, 0], ["Pt", "1a", 0, 0, 0], ["Sn", "3g", 0.7566, 0, 0.5], ["Ge", "2d", "1/3", "2/3", 0.5]], "relaxed_in": "r²SCAN", "before_relaxation": {"source": "a calculated one from the Alexandria database", "space_group": "P-62m", "cell": {"a": 7.589, "c": 4.383}, "sites": [["Ca", "3f", 0.4084, 0, 0], ["Pt", "1a", 0, 0, 0], ["Sn", "3g", 0.7553, 0, 0.5], ["Ge", "2d", "1/3", "2/3", 0.5]]}}, "values": {"formation_energy_eV_per_atom": -0.677, "energy_above_hull_meV_per_atom": 41, "cohesive_energy_eV_per_atom": 3.95, "band_gap_eV": 0.0, "states_at_fermi_level_per_eV_per_atom": 0.34, "unenhanced_sommerfeld_coefficient_mJ_per_K2_per_mol_of_atoms": 0.8, "density_g_per_cm3": 6.35, "volume_Å3_per_atom": 23.74, "magnetic_order": "none", "formation_energy_with_spin_orbit_eV_per_atom": -0.669, "band_gap_with_spin_orbit_eV": 0.0, "states_at_fermi_level_with_spin_orbit_per_eV_per_atom": 0.33, "dimensions_of_bonding": 3, "is_polar": false, "nearest_neighbours_Å": {"Pt–Sn": 2.85, "Sn–Ge": 2.9, "Ca–Pt": 3.07}, "neighbours": {"Ca": "1 Pt at 3.07 Å, 4 Ge at 3.15 Å and 6 Sn (2 at 3.40 and 4 at 3.46 Å)", "Pt": "6 Sn at 2.85 Å and 3 Ca at 3.07 Å", "Sn": "2 Pt at 2.85 Å, 2 Ge at 2.90 Å, 2 Sn at 3.17 Å and 6 Ca (2 at 3.40 and 4 at 3.46 Å)", "Ge": "3 Sn at 2.90 Å and 6 Ca at 3.15 Å"}, "shortest_distances_of_other_pairs_Å": {"Ca–Ca": 3.94}, "lowest_mixture_of_other_formulas": [{"formula": "CaSn2", "space_group": "R-3m", "share_of_atoms": 0.444, "formation_energy_eV_per_atom": -0.548, "structure_is_by_analogy": true}, {"formula": "Ca2PtGe3", "space_group": "P6/mmm", "share_of_atoms": 0.444, "formation_energy_eV_per_atom": -0.817, "structure_is_from": "OQMD"}, {"formula": "CaPtSn", "space_group": "Pnma", "share_of_atoms": 0.111, "formation_energy_eV_per_atom": -1.0, "structure_is_from": "the Materials Project"}], "energy_above_that_mixture_meV_per_atom": 41}, "notes_on_the_results": {"notes": ["No moments survive from a start with parallel spins."]}, "run_times": {"relaxation_and_ground_state": ["The learned potential PET-MAD, first guess at the structure, which DFT may not use (9 atoms): 10 s on 4 vCPUs (Intel Xeon).", "r²SCAN single point, 4 runs (9 atoms): from 11 s (200 k-points, light settings) to 21 s (200 k-points, spin-polarised, light settings) on 4 vCPUs (AMD EPYC), summing to 70 s.", "r²SCAN relaxation (9 atoms, 225 k-points, 5 steps): 21 s on 4 vCPUs (AMD EPYC).", "r²SCAN relaxation (9 atoms, 539 k-points, 4 steps): 12 s on 16 vCPUs (AMD EPYC).", "r²SCAN single point with band energies (9 atoms, 243 k-points, bands at 116 k-points): 12 s on 16 vCPUs (AMD EPYC).", "r²SCAN single point with density of states (9 atoms, 112 k-points, 896-point k-mesh for the density of states): 25 s on 4 vCPUs (AMD EPYC).", "r²SCAN+SOC single point with density of states (9 atoms, 112 k-points, 896-point k-mesh for the density of states): 29 s on 16 vCPUs (AMD EPYC).", "Together these used 23 vCPU-minutes."]}}